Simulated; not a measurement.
{"formula": "V12MoSn3", "space_group": "Pmmm", "property": "altermagnetism and spin splitting", "method": {"name": "r²SCAN", "program": "dft", "known_error": "Its classing of a given order agreed with a second analysis for all 137 antiferromagnets in our tests, so it is as sure as the calculated order and structure."}, "notes": ["In the calculated order, spins are opposed in all of the V2–V2 pairs at 2.46 Å and in all of the V4–V4 pairs at 2.51 Å. An element's sites are numbered as they come in the structure. The real crystal's pattern can be another.", "The values leave out spin–orbit coupling."], "caution": "The crystal's structure or ground state is in some doubt; see the notes after the results.", "structure": {"cell": {"a": 4.911, "b": 4.929, "c": 9.801}, "sites": [["V", "2i", 0.26, 0, 0], ["V", "2j", 0.2507, 0, 0.5], ["V", "2r", 0, 0.5, 0.1176], ["V", "2r", 0, 0.5, 0.3717], ["V", "4v", 0.5, 0.2592, 0.2408], ["Mo", "1f", 0.5, 0.5, 0], ["Sn", "1h", 0.5, 0.5, 0.5], ["Sn", "2q", 0, 0, 0.2489]], "relaxed_in": "r²SCAN", "starting_structure": "a calculated one from the Alexandria database"}, "values": {"is_altermagnet": false, "largest_spin_moment_within_a_sphere_μB": 0.91}, "ground_state": {"method": "r²SCAN", "program": "dft", "energy_above_hull_meV_per_atom": 44, "magnetic_order": "antiferromagnetic"}, "notes_on_the_results": {"notes": ["It isn't an altermagnet, since an inversion takes one spin's atoms to the other's, which makes the two spins' bands the same at every k-point. None of the orders that were searched is one.", "The remaining notes are on the crystal's structure and ground state.", "DFT often gives a metal weak moments that the real one lacks, so this one's may not be real.", "In its magnetic order, a distortion strains the crystal by up to 0.3% and shifts atoms by up to 0.02 Å, which is averaged out in the structure that is given."]}}